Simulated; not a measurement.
{"formula": "Tl2Mn3Br8", "space_group": "C2/m", "property": "Bader charges", "method": {"name": "r²SCAN+U+rVV10 (U = 1.7 eV on Mn), with Bader's analysis of the density", "program": "our DFT code", "known_error": "In our tests on over 100 crystals, our DFT code's and VASP's mean charges of an element differed by 0.01 e in the median, and by about 0.3 e at most, in perchlorates, where our DFT code's match a calculation with all the electrons."}, "notes": ["A Bader charge is not an oxidation state: in a salt it's usually smaller, and in an alloy it also counts how the atoms share the space.", "Our own script averages the atoms' charges, and gives any maximum of the density on a bond between two like atoms of a non-metal or metalloid to those atoms.", "The values leave out spin–orbit coupling.", "The remaining notes are on the crystal's structure and ground state.", "In our tests on five chlorides and bromides, the gap in r²SCAN with a U was up to 1.5 eV too narrow.", "With spin–orbit coupling a gap in r²SCAN+U+rVV10 is usually too narrow, so it needn't be nearer the real one than the gap without.", "r²SCAN+U+rVV10 can choose the wrong magnetic order, or give one to a crystal that really has none."], "values": {"mean_charges_e": {"Tl": 0.71, "Mn": 1.36, "Br": -0.69}, "mean_basin_volumes_Å3": {"Tl": 33.3, "Mn": 12.3, "Br": 36.3}}, "structure": {"cell": {"a": 15.864, "b": 7.86, "c": 6.881, "beta": 106.99}, "sites": [["Tl", "4i", 0.2601, 0, 0.8335], ["Mn", "2a", 0, 0, 0], ["Mn", "4h", 0, 0.2603, 0.5], ["Br", "4i", 0.0993, 0, 0.3977], ["Br", "4i", 0.3916, 0, 0.5539], ["Br", "8j", 0.096, 0.2396, 0.8918]], "relaxed_in": "r²SCAN+U+rVV10 (U = 1.7 eV on Mn)", "starting_structure": "a calculated one from the Alexandria database"}, "ground_state": {"method": "r²SCAN+U+rVV10", "program": "our DFT code", "energy_above_hull_meV_per_atom": 49, "magnetic_order": "antiferromagnetic"}, "notes_on_the_results": {"notes": ["The basins leave out 4% of the cell, where the density is under 0.001 electrons per bohr³."]}, "run_times": {"this_property": ["Our DFT code, r²SCAN+U+rVV10 single point with Bader charges (26 atoms, 64 k-points, spin-polarised): 2.5 min on 16 vCPUs (Intel Xeon)."]}}